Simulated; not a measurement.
{"material": "K₀.₅Na₀.₅NbO₃/LaScO₃ on K₀.₅Na₀.₅NbO₃(001)", "family": "junctions of perovskite oxides", "design": {"substrate": "K0.5Na0.5NbO3", "face": "001", "first": "K0.5Na0.5NbO3", "second": "LaScO3"}, "junction": "K₀.₅Na₀.₅NbO₃/LaScO₃ on K₀.₅Na₀.₅NbO₃(001)", "structure": "perovskite", "substrate": "K₀.₅Na₀.₅NbO₃", "face": "(001)", "method": {"program": "dft", "version": "0.2.0 for most permittivities and relaxations of superlattices", "settings": "PAW at 520 eV. Each layer is relaxed in r²SCAN as a strained bulk crystal. Its band edges are those of a dielectric-dependent hybrid, which is PBE0 with its share of exact exchange set once to the inverse of the layer's electronic permittivity in r²SCAN. r²SCAN adds the shifts from a finer k-mesh and from spin–orbit coupling. The potentials at the atoms of an r²SCAN superlattice line up the two layers, whose middles are held while the interfaces relax, and the barriers are the mean of its two interfaces'."}, "check_against_measurements": {"summary": "The barrier for holes was compared with five measured junctions (Schafranek et al., 2011; Treske et al., 2015; Baniecki et al., 2017; Kim et al., 2019; Hoffmann et al., 2026), which are too few for a verdict. Two of the five are photoemission values that their authors think 0.3 and 0.4 eV too small, and two more junctions were left out since laboratories disagree. Its mean error was 0.58 eV in a value, more than the measured values' mean size of 0.34 eV, and 0.43 eV in a change between two junctions, which beats predicting no change (0.73 eV) only through one of the five. Two barriers calculated as 1.1 eV were measured as 0.16 and 0.30 eV, and one calculated as −0.54 eV as 0.15 eV. HSE06, which hadn't been chosen beforehand, did better on the same five, with 0.37 eV in a value and 0.16 eV in a change. The barrier for electrons did worse than predicting no change, with a mean error of 1.2 eV on six junctions, whose values were derived from valence offsets and gaps, or from tunnelling fits that their authors call underestimates (Kim et al., 2017 and 2019; Cho et al., 2021). Alloys and the gaps are unchecked.", "properties": {"barrier for holes": {"bar": "missed, with too few cases, an error in a change of 0.43 eV, against a bar of 0.35 and 0.73 for predicting no change, and an error in a value of 0.58 eV, against a bar of 0.17", "least_change_taken_as_resolved": "0.75 eV"}}, "failed": {"barrier for electrons": "an error in a change of 0.83 eV, against a bar of 0.13 and 0.27 for predicting no change"}}, "warnings": "An alloy is one small ordered cell, the interfaces are undoped, and the atoms don't vibrate. Whether a layer could be grown, or would relax its strain, separate or take another structure, is untested. Each bulk layer keeps a centre of inversion, so a ferroelectric is calculated unpolarised. The superlattice's free planes can polarise. In five junctions with a titanate, barring their moves in the plane changed the r²SCAN line-up by up to 0.05 eV. Relaxed in the DFT code's r²SCAN, eleven alloys' lattice constants lay from 0.1% below to 0.8% above the interpolated ones, so an alloy's strains can be out by that much. Two B cations in equal amounts are in rock-salt order, whose gap may be far from a random alloy's. The layers share an AO plane at one interface and a BO₂ plane at the other, and the barriers are the mean of the two. Those planes leave no charge even where the cations' valences differ, so any electron gas is left out.", "definitions": "The barrier for electrons is the second layer's conduction edge less the first's, and that for holes is the first's valence edge less the second's. Of the four methods, the last is the result, and the only one that the check against measurements speaks of. The substrate only sets the lattice in the plane. Strain is positive under tension, against a lattice that in an alloy is interpolated linearly between calculated ones.", "barriers_from_the_first_layer_into_the_second_eV": {"r²SCAN": {"electrons": 2.689, "holes": -0.251}, "HSE06": {"electrons": 3.112, "holes": -0.235}, "dielectric-dependent hybrid": {"electrons": 3.147, "holes": -0.035}, "that hybrid with spin–orbit coupling": {"electrons": 3.186, "holes": -0.04}}, "calculated_alignment": "between straddling and staggered, as one barrier is under 0.1 eV", "layers": [{"material": "K₀.₅Na₀.₅NbO₃", "is_an_ordered_model_of_an_alloy": true, "strains_along_the_cell_vectors_in_the_plane_percent": [0.0, 0.0], "principal_strains_in_the_plane_percent": [0.0, 0.0], "strain_along_the_growth_percent": 0.97, "mean_bonds_A": {"Nb–O": 1.98}, "mean_B_O_B_angles_degrees": {"in the plane": 173.0, "across the plane": 173.4}, "electronic_permittivity_r2scan": 5.57, "share_of_exact_exchange": 0.18, "orbitals_of_the_edges_r2scan": {"valence": {"O 2p": 0.995, "Nb 4d": 0.005}, "conduction": {"O 2p": 0.006, "Nb 4d": 0.994}}, "gap_eV": {"r²SCAN": 2.06, "HSE06": 2.948, "dielectric-dependent hybrid": 3.101, "that hybrid with spin–orbit coupling": 3.067}, "structure_before_relaxing_A": {"symbols": ["O", "O", "O", "O", "O", "O", "O", "O", "O", "O", "O", "O", "Nb", "Nb", "Nb", "Nb", "K", "Na", "K", "Na"], "cell": [[5.572, 0.0, 0.0], [0.0, 5.572, 0.0], [0.0, 0.0, 7.88]], "positions": [[1.2537, 1.5323, -0.197], [4.0397, 1.2537, 0.197], [1.5323, 4.3183, -0.197], [4.3183, 4.0397, 0.197], [0.2786, 0.0, 1.97], [2.5074, 2.786, 1.97], [1.2537, 1.5323, 4.137], [4.0397, 1.2537, 3.743], [1.5323, 4.3183, 4.137], [4.3183, 4.0397, 3.743], [-0.2786, 0.0, 5.91], [3.0646, 2.786, 5.91], [0.0, 0.0, 0.0], [2.786, 2.786, 0.0], [0.0, 0.0, 3.94], [2.786, 2.786, 3.94], [2.786, 0.0, 1.97], [0.0, 2.786, 1.97], [2.786, 0.0, 5.91], [0.0, 2.786, 5.91]]}, "structure_after_relaxing_A": {"symbols": ["O", "O", "O", "O", "O", "O", "O", "O", "O", "O", "O", "O", "Nb", "Nb", "Nb", "Nb", "K", "Na", "K", "Na"], "cell": [[5.572, 0.0, 0.0], [0.0, 5.572, 0.0], [0.0, 0.0, 7.956599]], "positions": [[1.310756, 1.475254, 7.843004], [4.122403, 1.33641, 0.000484], [1.449597, 4.23559, 7.956115], [4.261244, 4.096746, 0.113595], [0.06354, 0.095247, 1.98915], [2.690294, 2.723201, 1.98915], [1.310756, 1.475254, 4.091895], [4.122403, 1.33641, 3.977816], [1.449597, 4.23559, 3.978784], [4.261244, 4.096746, 3.864705], [5.50846, -0.095247, 5.96745], [2.881706, 2.848799, 5.96745], [0.0, 0.0, 0.0], [2.786, 2.786, 0.0], [0.0, 0.0, 3.9783], [2.786, 2.786, 3.9783], [2.796024, -0.009784, 1.98915], [0.016806, 2.769535, 1.98915], [2.775976, 0.009784, 5.96745], [-0.016806, 2.802465, 5.96745]]}}, {"material": "LaScO₃", "is_an_ordered_model_of_an_alloy": false, "strains_along_the_cell_vectors_in_the_plane_percent": [-2.81, -2.81], "principal_strains_in_the_plane_percent": [-2.81, -2.81], "strain_along_the_growth_percent": 2.43, "mean_bonds_A": {"Sc–O": 2.081}, "mean_B_O_B_angles_degrees": {"in the plane": 147.8, "across the plane": 151.6}, "electronic_permittivity_r2scan": 4.66, "share_of_exact_exchange": 0.215, "orbitals_of_the_edges_r2scan": {"valence": {"O 2p": 0.958, "Sc 3p": 0.005, "La 5p": 0.011, "La 5d": 0.019, "La 4f": 0.006}, "conduction": {"O 2p": 0.029, "Sc 3d": 0.633, "La 5d": 0.119, "La 4f": 0.218}}, "gap_eV": {"r²SCAN": 4.498, "HSE06": 5.825, "dielectric-dependent hybrid": 6.212, "that hybrid with spin–orbit coupling": 6.213}, "structure_before_relaxing_A": {"symbols": ["O", "O", "O", "O", "O", "O", "O", "O", "O", "O", "O", "O", "Sc", "Sc", "Sc", "Sc", "La", "La", "La", "La"], "cell": [[5.572, 0.0, 0.0], [0.0, 5.572, 0.0], [0.0, 0.0, 8.246747]], "positions": [[1.2537, 1.5323, -0.206186], [4.0397, 1.2537, 0.206186], [1.5323, 4.3183, -0.206186], [4.3183, 4.0397, 0.206186], [0.278576, 0.0, 2.061687], [2.507424, 2.786, 2.061687], [1.2537, 1.5323, 4.32956], [4.0397, 1.2537, 3.917187], [1.5323, 4.3183, 4.32956], [4.3183, 4.0397, 3.917187], [-0.278576, 0.0, 6.18506], [3.064576, 2.786, 6.18506], [0.0, 0.0, 0.0], [2.786, 2.786, 0.0], [0.0, 0.0, 4.123374], [2.786, 2.786, 4.123374], [2.786, 0.0, 2.061687], [0.0, 2.786, 2.061687], [2.786, 0.0, 6.18506], [0.0, 2.786, 6.18506]]}, "structure_after_relaxing_A": {"symbols": ["O", "O", "O", "O", "O", "O", "O", "O", "O", "O", "O", "O", "Sc", "Sc", "Sc", "Sc", "La", "La", "La", "La"], "cell": [[5.572, 0.0, 0.0], [0.0, 5.572, 0.0], [0.0, 0.0, 8.304378]], "positions": [[1.126731, 1.661695, 7.879207], [3.912731, 1.124305, 0.42517], [1.659269, 4.447695, 7.879207], [4.445269, 3.910305, 0.42517], [0.508216, 0.13186, 2.076094], [2.277784, 2.91786, 2.076094], [1.126731, 1.661695, 4.577359], [3.912731, 1.124305, 3.727018], [1.659269, 4.447695, 4.577359], [4.445269, 3.910305, 3.727018], [5.063784, -0.13186, 6.228283], [3.294216, 2.65414, 6.228283], [0.0, -0.0, 0.0], [2.786, 2.786, 0.0], [0.0, -0.0, 4.152189], [2.786, 2.786, 4.152189], [2.848926, -0.208249, 2.076094], [-0.062926, 2.577751, 2.076094], [2.723074, 0.208249, 6.228283], [0.062926, 2.994249, 6.228283]]}}], "superlattice": {"thicknesses_A": {"K₀.₅Na₀.₅NbO₃": 21.9, "LaScO₃": 27.0}, "atoms_held": [1, 3, 6, 8, 11, 14, 17, 20, 23, 26, 29, 31, 34, 36, 39, 42, 45, 48, 51, 53, 56, 59, 63, 66, 70, 73, 76, 79, 82, 85, 89, 92, 95, 98, 102, 105, 108, 111, 115, 118], "structure_before_relaxing_A": {"symbols": ["O", "O", "O", "O", "O", "O", "O", "O", "O", "O", "O", "O", "O", "O", "O", "O", "O", "O", "O", "O", "O", "O", "O", "O", "O", "O", "O", "O", "O", "O", "O", "O", "O", "Nb", "Nb", "Nb", "Nb", "Nb", "Nb", "Nb", "Nb", "Nb", "Nb", "Nb", "K", "K", "K", "Na", "Na", "Na", "K", "K", "Na", "Na", "Na", "O", "O", "O", "O", "O", "O", "O", "O", "O", "O", "O", "O", "O", "O", "O", "O", "O", "O", "O", "O", "O", "O", "O", "O", "O", "O", "O", "O", "O", "O", "O", "O", "O", "O", "O", "O", "O", "O", "O", "Sc", "Sc", "Sc", "Sc", "Sc", "Sc", "Sc", "Sc", "Sc", "Sc", "Sc", "Sc", "Sc", "La", "La", "La", "La", "La", "La", "La", "La", "La", "La", "La", "La", "La"], "cell": [[5.572, 0.0, 0.0], [0.0, 5.572, 0.0], [0.0, 0.0, 48.869876]], "positions": [[1.310756, 1.475254, 48.75628], [1.310756, 1.475254, 7.843004], [1.310756, 1.475254, 15.799603], [4.122403, 1.33641, 7.957083], [4.122403, 1.33641, 15.913682], [1.449597, 4.23559, 48.869391], [1.449597, 4.23559, 7.956115], [1.449597, 4.23559, 15.912714], [4.261244, 4.096746, 8.070194], [4.261244, 4.096746, 16.026793], [0.06354, 0.095247, 1.98915], [0.06354, 0.095247, 9.945749], [0.06354, 0.095247, 17.902348], [2.690294, 2.723201, 1.98915], [2.690294, 2.723201, 9.945749], [2.690294, 2.723201, 17.902348], [1.310756, 1.475254, 4.091895], [1.310756, 1.475254, 12.048494], [1.310756, 1.475254, 20.005093], [4.122403, 1.33641, 3.977816], [4.122403, 1.33641, 11.934415], [4.122403, 1.33641, 19.891014], [1.449597, 4.23559, 3.978784], [1.449597, 4.23559, 11.935383], [1.449597, 4.23559, 19.891982], [4.261244, 4.096746, 3.864705], [4.261244, 4.096746, 11.821304], [4.261244, 4.096746, 19.777903], [5.50846, 5.476753, 5.96745], [5.50846, 5.476753, 13.924049], [2.881706, 2.848799, 5.96745], [2.881706, 2.848799, 13.924049], [2.881706, 2.848799, 21.880648], [0.0, -0.0, -0.0], [0.0, -0.0, 7.956599], [0.0, -0.0, 15.913198], [2.786, 2.786, 7.956599], [2.786, 2.786, 15.913198], [0.0, -0.0, 3.9783], [0.0, -0.0, 11.934899], [0.0, -0.0, 19.891498], [2.786, 2.786, 3.9783], [2.786, 2.786, 11.934899], [2.786, 2.786, 19.891498], [2.796024, 5.562216, 1.98915], [2.796024, 5.562216, 9.945749], [2.796024, 5.562216, 17.902348], [0.016806, 2.769535, 1.98915], [0.016806, 2.769535, 9.945749], [0.016806, 2.769535, 17.902348], [2.775976, 0.009784, 5.96745], [2.775976, 0.009784, 13.924049], [5.555194, 2.802465, 5.96745], [5.555194, 2.802465, 13.924049], [5.555194, 2.802465, 21.880648], [1.126731, 1.661695, 23.531571], [1.126731, 1.661695, 31.835949], [1.126731, 1.661695, 40.140327], [3.912731, 1.124305, 24.381912], [3.912731, 1.124305, 32.68629], [3.912731, 1.124305, 40.990668], [3.912731, 1.124305, 0.42517], [1.659269, 4.447695, 23.531571], [1.659269, 4.447695, 31.835949], [1.659269, 4.447695, 40.140327], [4.445269, 3.910305, 24.381912], [4.445269, 3.910305, 32.68629], [4.445269, 3.910305, 40.990668], [4.445269, 3.910305, 0.42517], [0.508216, 0.13186, 26.032836], [0.508216, 0.13186, 34.337214], [0.508216, 0.13186, 42.641592], [2.277784, 2.91786, 26.032836], [2.277784, 2.91786, 34.337214], [2.277784, 2.91786, 42.641592], [1.126731, 1.661695, 28.534101], [1.126731, 1.661695, 36.838479], [1.126731, 1.661695, 45.142857], [3.912731, 1.124305, 27.68376], [3.912731, 1.124305, 35.988138], [3.912731, 1.124305, 44.292516], [1.659269, 4.447695, 28.534101], [1.659269, 4.447695, 36.838479], [1.659269, 4.447695, 45.142857], [4.445269, 3.910305, 27.68376], [4.445269, 3.910305, 35.988138], [4.445269, 3.910305, 44.292516], [5.063784, 5.44014, 21.880647], [5.063784, 5.44014, 30.185025], [5.063784, 5.44014, 38.489403], [5.063784, 5.44014, 46.793781], [3.294216, 2.65414, 30.185025], [3.294216, 2.65414, 38.489403], [3.294216, 2.65414, 46.793781], [0.0, 0.0, 23.956742], [0.0, 0.0, 32.26112], [0.0, 0.0, 40.565498], [2.786, 2.786, 23.956742], [2.786, 2.786, 32.26112], [2.786, 2.786, 40.565498], [2.786, 2.786, 0.0], [0.0, 0.0, 28.108931], [0.0, 0.0, 36.413309], [0.0, 0.0, 44.717687], [2.786, 2.786, 28.108931], [2.786, 2.786, 36.413309], [2.786, 2.786, 44.717687], [2.848926, 5.363751, 26.032836], [2.848926, 5.363751, 34.337214], [2.848926, 5.363751, 42.641592], [5.509074, 2.577751, 26.032836], [5.509074, 2.577751, 34.337214], [5.509074, 2.577751, 42.641592], [2.723074, 0.208249, 21.880647], [2.723074, 0.208249, 30.185025], [2.723074, 0.208249, 38.489403], [2.723074, 0.208249, 46.793781], [0.062926, 2.994249, 30.185025], [0.062926, 2.994249, 38.489403], [0.062926, 2.994249, 46.793781]]}, "structure_after_relaxing_A": {"symbols": ["O", "O", "O", "O", "O", "O", "O", "O", "O", "O", "O", "O", "O", "O", "O", "O", "O", "O", "O", "O", "O", "O", "O", "O", "O", "O", "O", "O", "O", "O", "O", "O", "O", "Nb", "Nb", "Nb", "Nb", "Nb", "Nb", "Nb", "Nb", "Nb", "Nb", "Nb", "K", "K", "K", "Na", "Na", "Na", "K", "K", "Na", "Na", "Na", "O", "O", "O", "O", "O", "O", "O", "O", "O", "O", "O", "O", "O", "O", "O", "O", "O", "O", "O", "O", "O", "O", "O", "O", "O", "O", "O", "O", "O", "O", "O", "O", "O", "O", "O", "O", "O", "O", "O", "Sc", "Sc", "Sc", "Sc", "Sc", "Sc", "Sc", "Sc", "Sc", "Sc", "Sc", "Sc", "Sc", "La", "La", "La", "La", "La", "La", "La", "La", "La", "La", "La", "La", "La"], "cell": [[5.572, 0.0, 0.0], [0.0, 5.572, 0.0], [0.0, 0.0, 48.869876]], "positions": [[1.228911, 1.482355, 48.392032], [1.310756, 1.475254, 7.843004], [1.250915, 1.509964, 15.751251], [4.122403, 1.33641, 7.957083], [4.070291, 1.314007, 15.941082], [1.56281, 4.386152, 48.412087], [1.449597, 4.23559, 7.956115], [1.416841, 4.237273, 15.903177], [4.261244, 4.096746, 8.070194], [4.234345, 4.094124, 16.061189], [0.189113, 0.174927, 1.958132], [0.06354, 0.095247, 9.945749], [0.130259, 0.129034, 17.907477], [2.519772, 2.744874, 2.049177], [2.690294, 2.723201, 9.945749], [2.554811, 2.701483, 17.901151], [1.228338, 1.560106, 4.187676], [1.310756, 1.475254, 12.048494], [1.263519, 1.489504, 20.197968], [4.089241, 1.338695, 3.916917], [4.122403, 1.33641, 11.934415], [3.97109, 1.131793, 19.842257], [1.496232, 4.339184, 4.018045], [1.449597, 4.23559, 11.935383], [1.653186, 4.358445, 20.088076], [4.294942, 4.106895, 3.808153], [4.261244, 4.096746, 11.821304], [4.45083, 3.910451, 19.555122], [5.470934, 5.487418, 5.964878], [5.50846, 5.476753, 13.924049], [2.915327, 2.864111, 5.9869], [2.881706, 2.848799, 13.924049], [3.193668, 2.794325, 21.791698], [-0.020414, -0.002806, 0.058657], [0.0, 0.0, 7.956599], [0.082524, 0.024837, 15.908341], [2.786, 2.786, 7.956599], [2.861457, 2.788214, 15.925363], [0.000363, -0.088226, 4.019018], [0.0, 0.0, 11.934899], [-0.001421, 0.089604, 19.915907], [2.735859, 2.691902, 3.940834], [2.786, 2.786, 11.934899], [2.906164, 2.900243, 19.892699], [2.822108, 5.500044, 1.973833], [2.796024, 5.562216, 9.945749], [2.810583, 5.556085, 17.862448], [-0.020134, 2.687043, 2.131613], [0.016806, 2.769535, 9.945749], [0.123555, 2.818205, 17.760309], [2.774986, 0.00172, 5.985671], [2.775976, 0.009784, 13.924049], [5.497691, 2.733204, 6.020132], [5.555194, 2.802465, 13.924049], [5.628882, 2.954601, 21.99841], [1.201934, 1.603242, 23.4807], [1.126731, 1.661695, 31.835949], [1.126009, 1.660703, 40.13902], [3.919616, 1.105026, 24.224476], [3.912731, 1.124305, 32.68629], [3.912025, 1.118907, 40.989781], [4.03132, 1.120127, -0.04313], [1.761211, 4.5153, 23.675444], [1.659269, 4.447695, 31.835949], [1.662099, 4.447344, 40.144865], [4.427016, 3.940467, 24.433727], [4.445269, 3.910305, 32.68629], [4.449144, 3.905257, 40.989233], [4.544551, 3.920654, 0.17783], [0.499411, 0.149093, 26.016484], [0.508216, 0.13186, 34.337214], [0.500065, 0.131767, 42.632022], [2.293126, 2.877242, 26.019017], [2.277784, 2.91786, 34.337214], [2.287308, 2.902807, 42.62842], [1.141252, 1.65506, 28.542099], [1.126731, 1.661695, 36.838479], [1.113168, 1.660956, 45.12342], [3.92576, 1.128222, 27.666171], [3.912731, 1.124305, 35.988138], [3.892623, 1.087056, 44.341575], [1.667126, 4.445887, 28.511865], [1.659269, 4.447695, 36.838479], [1.689436, 4.464882, 45.060932], [4.454297, 3.909591, 27.666605], [4.445269, 3.910305, 35.988138], [4.466805, 3.880258, 44.301333], [5.219432, 5.343144, 21.793552], [5.066452, 5.43725, 30.178421], [5.063784, 5.44014, 38.489403], [5.1515, 5.406411, 46.784855], [3.299075, 2.653863, 30.181239], [3.294216, 2.65414, 38.489403], [3.232452, 2.72885, 46.758949], [0.047045, -0.024861, 23.953608], [0.0, 0.0, 32.26112], [-0.00197, -0.002061, 40.557321], [2.766673, 2.795011, 23.958291], [2.786, 2.786, 32.26112], [2.789604, 2.78211, 40.558745], [2.812764, 2.804203, 0.000407], [0.0059, 0.003279, 28.095873], [0.0, 0.0, 36.413309], [0.016662, -0.019743, 44.695113], [2.796114, 2.782728, 28.097929], [2.786, 2.786, 36.413309], [2.776481, 2.780217, 44.703033], [2.865707, 5.365608, 25.995647], [2.848926, 5.363751, 34.337214], [2.84626, 5.354316, 42.640609], [5.515589, 2.587517, 26.00417], [5.509074, 2.577751, 34.337214], [5.516548, 2.571265, 42.633358], [2.744764, 0.227909, 22.055329], [2.722844, 0.206448, 30.174207], [2.723074, 0.208249, 38.489403], [2.753695, 0.185424, 46.738137], [0.067385, 2.993694, 30.176106], [0.062926, 2.994249, 38.489403], [0.025038, 2.943467, 46.797965]]}}, "run_times": ["r²SCAN relaxation of a strained layer in the DFT code, 4 runs (20 atoms): 38 to 92 s each on 16 vCPUs (AMD EPYC, Intel Xeon).", "r²SCAN bands and permittivity of a strained layer in the DFT code, 2 runs (20 atoms): 48 to 106 s each on 16 vCPUs (AMD EPYC, Intel Xeon).", "r²SCAN, HSE06, dielectric-dependent hybrid and spin–orbit levels of a strained layer in the DFT code, 2 runs (20 atoms): 171 to 326 s each on 16 vCPUs (Intel Xeon).", "r²SCAN relaxation of the superlattice (120 atoms): 427 s on 16 vCPUs (Intel Xeon)."]}